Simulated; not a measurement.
{"formula": "InGaAs2", "space_group": "I-42d", "property": "point defect", "of": {"defect": "Mg on In's site"}, "method": {"name": "HSE06 supercell at one k-point, with the atoms held where r²SCAN+rVV10 left them after a search in PBEsol, and corrected for its size", "program": "VASP 6.6.1, with our DFT code for the band gap and the permittivities, and pydefect 0.10.1 for the correction", "known_error": "Only two deep acceptors' levels were checked, which were 0.06 and 0.13 eV deeper than measured."}, "notes": ["Only the nearest neighbours are listed, so longer bonds may be left out.", "A shallow level's depth isn't the hybrid's own, since the model takes its mass and permittivity from the study in r²SCAN."], "caution": "Some of these results are doubtful; see the notes after them.", "values": {"host_band_gap_eV": 0.86, "stable_charges": [0, -1], "transition_levels": [{"charges": "0/-1", "above_valence_band_eV": 0.02, "below_conduction_band_eV": 0.84, "kind": "shallow acceptor"}]}, "structure": {"cell": {"a": 5.875, "c": 11.654}, "sites": [["In", "4a", 0, 0, 0], ["Ga", "4b", 0, 0, 0.5], ["As", "8d", 0.2757, 0.25, 0.125]], "relaxed_in": "r²SCAN+rVV10", "starting_structure": "a calculated one from the Alexandria database"}, "ground_state": {"method": "r²SCAN+rVV10", "program": "our DFT code", "energy_above_hull_meV_per_atom": 8, "magnetic_order": "none"}, "notes_on_the_results": {"notes": ["Charges from +1 to −1 were calculated, in a supercell of 48 atoms whose images lie 11.0 Å apart. There, at one mean-value k-point, away from Γ, VASP relaxed six defect structures with PBEsol, and then, with r²SCAN+rVV10, the best at each charge that the defect held. A relaxation stops, often at its first step in the second functional, once it is predicted to gain under 4 meV more in the first or 8 meV in the second, and that gain is counted. One that runs out of steps may have up to 50 meV left. The size correction (after Kumagai and Oba) uses a static permittivity of 13.8 to 13.9 by axis, from our DFT code's perturbation theory with r²SCAN. That functional gives this crystal a direct gap of only 0.53 eV, so the permittivity is a rough one, from a coarse k-mesh that avoids the points of high symmetry.", "VASP then ran HSE06 on two of the defect's structures and on the perfect cell, with the atoms held. Those are the states that were stable in r²SCAN or might become so, and the hybrid hasn't tested any other charge. The valence-band top is the perfect cell's highest level, moved by r²SCAN's step from its k-point to the true top, and the gap of 0.9 eV is HSE06's by our DFT code.", "As the Fermi level rises through the gap, the defect's charge goes from 0 to −1. (0/−1) is shallow: no deeper state of its hole was found, and a hydrogen-like model with a calculated band mass of 0.32 free-electron masses binds it by roughly 0.023 eV. No positive state was found to be stable in the gap.", "Counting from the valence-band top, the study from r²SCAN+rVV10's energies, in the same gap, has (0/−1) shallow, about 0.023 eV from the valence-band top by a hydrogen-like model.", "At a charge of −1, it has 4 As at 2.57 Å, where In had 4 As at 2.63 Å.", "In HSE06 some of the charge is in a band at a charge of 0, so that state is left out.", "These further numbers aren't settled. A state at a charge of 0 isn't counted, since some of the charge is in a band. If it is counted, then by HSE06's own states, at 0 and −1, (0/−1) lies 0.10 eV above the valence-band top. The energy of so spread a hole depends on the cell. At its one k-point, the perfect crystal's highest filled level lies 0.18 eV below the valence-band top, and the hole gains up to 0.11 eV by exchange with itself.", "The remaining notes are on the crystal's structure and ground state.", "Only estimates put some other structures of this formula higher, so one may still be lower. They rest partly on a stored DFT result in our DFT code's r²SCAN, shifted by a fit to the scale of our DFT code's r²SCAN+rVV10, and partly on a structure that a learned potential relaxed, and DFT didn't.", "At its size, the gap in r²SCAN+rVV10 is typically 20 to 40% too narrow, by our tests, and can be under half the real one."]}, "run_times": {"this_property": ["Our DFT code, r²SCAN single point, 2 runs (8 atoms): 7 s (75 k-points) and 13 s (200 k-points) on 4 vCPUs (AMD EPYC).", "Our DFT code, r²SCAN single point with band energies, 3 runs (8 atoms): from 10 s (5×5×5 k-mesh, bands at 4 k-points) to 21 s (147 k-points, bands at 70 k-points) on 4 vCPUs (AMD EPYC), summing to 42 s.", "Our DFT code, HSE06 single point (8 atoms, 75 k-points): 31 s on 16 vCPUs (AMD EPYC).", "Our DFT code, r²SCAN DFPT permittivity and Born charges with their ground state (8 atoms, 75 k-points): 9.6 min on 4 vCPUs (AMD EPYC).", "Our DFT code, r²SCAN DFPT Γ-point phonons with their ground state (8 atoms, 75 k-points): 8.4 min on 16 vCPUs (AMD EPYC).", "pydefect, finite-size charge corrections, 6 runs: 2 to 3 s each on 4 vCPUs (AMD EPYC), summing to 13 s.", "Its runs, timed or not, include those on the perfect crystal, and the semilocal search for the defect's structures."]}}